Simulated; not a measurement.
{"formula": "Ti4FeCo", "space_group": "P4/mmm", "property": "orbital make-up of the electronic states", "method": {"name": "r²SCAN, with Löwdin's projections of the states", "program": "our DFT code", "known_error": "In our tests on 61 crystals, our DFT code and VASP agreed within 0.05 eV on a centre and 1 point on a share nine times in ten, but another choice of orbitals often changes a share by 10 to 60% of itself, and typically moves a centre by 0.1 eV, or by 0.3 for an early metal's d and 0.7 for a metal's p."}, "notes": ["Our DFT code projects the states on free atoms' orbitals, made orthogonal by Löwdin's method, and our own script averages over energy, so counts and shares are approximate.", "A shell's centre is the mean energy of the middle 80% of its filled states, over all its element's atoms, and its marks are the means around their 10% and 90% points. Its count includes its share of the bonds, so a formally empty shell has one too.", "Energies are from the Fermi level, and states are counted down to −12 eV, or −17 for Ti 3d. A shell may have gaps between its marks, so its centre is a mean and needn't be a level. Weight in a distant band can pull a mark far out, and the centre too.", "Densities of states are of both spins, and are converged to about 5%, except beside narrow peaks and in dips. Those at the Fermi level are averaged over about 0.1 eV, so beside a steep edge they take in its tail.", "The rest of the states lies in shells that aren't named, such as most elements' outer s, or in no orbital, as between the atoms. Most metals' empty p shells aren't projected on, so their neighbours' counts and shares take in part of that weight.", "The remaining notes are on the crystal's structure and ground state.", "r²SCAN puts the magnetic metals Cr, Fe and Co too low in energy beside many of their compounds, so one that has been made can seem unstable, most of all where that element is among its competing phases.", "r²SCAN can give a metal moments that are too large, or that the real one lacks, and can choose the wrong order."], "structure": {"cell": {"a": 2.998, "c": 9.619}, "sites": [["Ti", "2g", 0, 0, 0.3454], ["Ti", "2h", 0.5, 0.5, 0.1508], ["Fe", "1a", 0, 0, 0], ["Co", "1d", 0.5, 0.5, 0.5]], "relaxed_in": "r²SCAN", "starting_structure": "a calculated one from the Alexandria database"}, "values": {"filled_shells": {"Ti 3d": {"electrons_per_atom": 3.0, "centre_eV": -1.48, "lower_mark_eV": -3.3, "upper_mark_eV": -0.3}, "Fe 3d": {"electrons_per_atom": 7.0, "centre_eV": -1.78, "lower_mark_eV": -3.0, "upper_mark_eV": -0.6}, "Co 3d": {"electrons_per_atom": 7.8, "centre_eV": -2.43, "lower_mark_eV": -3.6, "upper_mark_eV": -1.2}}, "states_at_the_fermi_level_per_eV_per_atom": 0.94, "mean_states_per_eV_per_atom_in_ranges_from_the_fermi_level": {"−1.5 to 0 eV": 1.27, "−0.3 to 0 eV": 1.04, "0 to 0.3 eV": 0.86, "0 to 1.5 eV": 0.92}, "shares_at_the_fermi_level_percent": {"Ti 3d": 64, "Fe 3d": 12, "Co 3d": 6, "the rest": 18}, "states_at_the_fermi_level_per_eV_per_atom_of_its_element": {"Ti 3d": 0.91, "Fe 3d": 0.69, "Co 3d": 0.36}}, "ground_state": {"method": "r²SCAN", "program": "our DFT code", "energy_above_hull_meV_per_atom": 46, "magnetic_order": "ferromagnetic"}, "notes_on_the_results": {"notes": ["Within 1.5 eV of the Fermi level the density of states, per eV and atom and averaged over about 0.1 eV, is highest (2.04) at −0.45 eV. It stays above half of that from −0.62 to −0.12 eV. Within 1.5 eV of the Fermi level it is lowest (0.52) at +0.60 eV."]}, "run_times": {"this_property": ["Our DFT code, r²SCAN single point with density of states, 2 runs (6 atoms, 3,388-point k-mesh for the density of states, spin-polarised): 32 s (576 k-points) and 44 s (1,944 k-points) on 16 vCPUs (AMD EPYC)."]}}